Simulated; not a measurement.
{"material": "amorphous SiO₂/largely crystalline HfO₂ with an oxide layer of 75% Ho and 25% Ge", "family": "dipole layers between amorphous silica and largely crystalline hafnia", "design": {"dopant": "Ho", "codopant": "Ge", "share": 25}, "added_cations_1e14_per_cm2": {"Ge": 1.81, "Ho": 5.44}, "method": "Learned potentials made this structure. NEP89 quenched the two films, and PET-MAD relaxed them, and then, with every mass set to 25 u, melted the middle of the stack at 5000 K, held it at 3200 K for 4.5 ps, cooled it to 1400 K in 9 ps and then to 100 K, and relaxed it. r²SCAN in our DFT code at 500 eV (PAW, Γ point, dipole correction) then relaxed it for up to 12 steps, towards 0.12 eV/Å. Atoms tagged 0 stayed where the potentials put them, and those tagged 2 moved as one body. The undoped stacks' and crystalline oxides' values were calculated beforehand in our DFT code, with the same PAW files. A threshold shift is the vacuum step of a blank, which is the same stack with a layer of HfO₂, less this stack's. The learned potential is poor for open 4f shells, so it melted Y in place of Ho, and only the DFT relaxation tells the two apart. There Ho is trivalent, with its 4f electrons held in the core, so their levels are left out of the gap.", "check_against_measurements": "This method missed its check: for six elements, differences between mean shifts were 0.32 V off, where 0.25 was allowed and predicting no change gives 0.44. That supports a large change's direction, and not its size. The other quantities are unchecked. No measured shift was compared for Ge. No measured shift was compared for Ho.", "limits": "There is no silicon channel, gate metal or fixed charge, and the layer was put at the interface by hand. The potentials have no explicit long-range electrostatics. PET-MAD's energies favour large dipoles more than r²SCAN's do, so it probably exaggerates differences between layers. The slab's free faces can set its gap. The melt's height is fixed by an assumed volume for each oxide, which the added thickness mostly repeats.", "note": "This is one small glass. Its step scatters from glass to glass by 0.6 to 1.2 V, depending on the layer, so only the mean of many is a prediction. A state's shares are as our DFT code divides it among the atoms, and another division would give other shares.", "caution": "Some of these results are doubtful; see the notes after them.", "zero_of_the_shifts": "The blank only adds HfO₂ to HfO₂, which should shift nothing, yet its vacuum step lies 0.26 ± 0.05 V from that of the stack with no layer, for an unknown cause. So the zero of these shifts is unsure by about that much, and those from the blank were mostly more negative than the measured ones.", "threshold_shift_of_all_cells_V": {"mean": -0.332, "standard_error": 0.077, "cells": 127, "mean_from_the_stack_with_no_layer": -0.067}, "r2SCAN": {"vacuum_step_hafnia_less_silica_eV": -0.808, "slab_gap_eV": 4.159, "highest_filled_state_shares": {"O": 0.95, "Si": 0.02, "Hf": 0.02, "Ho": 0.01, "Ge": 0.0}, "lowest_empty_state_shares": {"O": 0.4, "Si": 0.0, "Hf": 0.59, "Ho": 0.01, "Ge": 0.0}, "threshold_shift_V": -0.869, "largest_force_left_eV_per_angstrom": 0.728, "dopants": {"Ge": {"effective_coordination_number": 4.98, "oxygen_bond_angstrom": 1.849, "share_of_its_oxygens_on_Si": 0.56, "share_of_its_oxygens_on_Hf": 0.11}, "Ho": {"effective_coordination_number": 4.65, "oxygen_bond_angstrom": 2.201, "share_of_its_oxygens_on_Si": 0.43, "share_of_its_oxygens_on_Hf": 0.43}}, "Si_O_Si_bridges": 40, "oxygens_on_one_Si": 16, "O_O_bonds": 0}, "structure_from_the_learned_potentials": {"cell_angstrom": [10.5, 10.5, 29.0], "elements": "O O O O Si O O Si Si Si O O Si O O O O Si Si O O O O O Si Si O Si O O O O O Si Si Si O Si Si Si Si O O O O O O Si O O O O O O O O O O Si Si Si O O Si O O Si O O O Si O O O Hf O O Hf O O O Hf O O Hf O Hf Hf O O O O Hf Hf Hf O O O Hf Hf O O O O O O O Hf Hf Hf Hf O O Hf Hf O O O O Hf O O Hf Hf O Hf O Hf O O O Hf O O O O O O Hf O O O O O Ho Ge Ge O O O Ho O O O O O O Ho O O O Ho Ho Ho O", "tags": "010010111110011101101110100110101000000001110010011010100001000001101110212112121222212221121112211222222211111112221111121121121212121222221211111111111111111111111", "positions_angstrom": [[6.782, 2.084, 7.347], [9.254, 8.265, 10.546], [2.41, 1.189, 8.144], [6.141, 0.869, 5.107], [2.432, 1.523, 14.986], [6.708, 7.78, 6.376], [5.488, 6.606, 12.389], [10.253, 1.926, 10.864], [10.193, 4.912, 9.633], [10.083, 8.384, 11.974], [2.253, 6.284, 12.542], [4.824, 8.987, 5.228], [7.979, 6.825, 6.794], [5.114, 2.244, 11.868], [4.562, 6.024, 9.968], [0.523, 4.302, 12.957], [10.348, 5.186, 8.029], [2.307, 0.547, 9.619], [8.373, 7.208, 9.71], [9.706, 1.882, 7.75], [1.217, 1.306, 10.532], [9.015, 8.798, 16.073], [8.831, 5.682, 9.992], [5.014, 4.557, 7.544], [4.74, 2.089, 10.329], [10.426, 5.354, 6.414], [1.465, 5.712, 5.962], [0.784, 5.723, 12.262], [2.136, 9.427, 9.238], [2.702, 5.34, 8.239], [0.841, 5.572, 10.578], [10.083, 3.88, 5.857], [10.085, 3.37, 10.158], [9.359, 0.531, 8.584], [7.016, 2.098, 5.734], [4.957, 0.007, 5.835], [5.346, 5.989, 5.286], [6.513, 0.741, 8.204], [1.21, 9.049, 7.867], [5.143, 7.518, 5.895], [9.977, 2.309, 6.203], [6.822, 7.198, 10.191], [1.089, 8.864, 11.707], [4.147, 4.525, 18.113], [9.336, 6.486, 5.918], [7.905, 10.429, 8.222], [3.698, 0.769, 10.409], [2.366, 6.455, 7.112], [0.948, 1.643, 5.868], [9.241, 9.434, 12.898], [6.009, 1.338, 9.613], [7.331, 5.355, 6.983], [9.718, 1.851, 12.413], [8.602, 1.874, 5.394], [4.1, 3.41, 9.618], [1.222, 7.476, 7.658], [6.362, 3.542, 5.334], [3.753, 7.246, 6.758], [2.174, 0.802, 6.548], [5.955, 6.038, 10.958], [5.979, 4.816, 6.264], [10.334, 9.829, 8.143], [5.356, 10.391, 7.433], [4.13, 4.898, 8.86], [1.809, 9.721, 6.52], [1.139, 1.828, 14.032], [5.084, 7.521, 13.709], [3.577, 0.885, 5.728], [9.257, 0.883, 10.135], [6.556, 4.596, 11.139], [1.447, 3.619, 16.576], [8.545, 7.534, 8.113], [7.6, 5.677, 22.066], [6.145, 5.748, 16.624], [2.348, 6.796, 22.363], [8.006, 4.475, 18.419], [4.036, 6.981, 18.352], [9.35, 1.544, 22.364], [6.35, 8.16, 14.52], [7.598, 8.203, 21.874], [9.27, 7.074, 20.195], [4.098, 4.212, 23.463], [4.09, 2.956, 21.88], [5.849, 8.168, 23.826], [2.348, 1.547, 22.364], [7.188, 0.962, 13.114], [5.85, 6.794, 22.358], [4.098, 9.461, 23.461], [2.351, 5.362, 23.893], [0.239, 4.776, 18.905], [3.732, 1.11, 14.176], [0.596, 8.202, 21.877], [7.427, 7.803, 16.258], [2.433, 0.518, 18.227], [4.136, 3.132, 19.686], [5.852, 5.36, 23.886], [0.597, 2.953, 21.882], [5.818, 9.592, 20.002], [5.751, 0.42, 18.47], [5.85, 1.545, 22.363], [9.35, 2.917, 23.834], [2.346, 8.169, 23.832], [5.849, 0.109, 23.889], [2.35, 0.111, 23.89], [4.098, 0.43, 22.071], [7.598, 2.953, 21.879], [5.867, 1.712, 20.194], [5.766, 5.772, 18.625], [7.549, 2.916, 19.651], [0.765, 3.071, 19.793], [4.005, 8.452, 19.752], [2.352, 1.748, 20.142], [9.077, 9.609, 19.537], [0.599, 9.458, 23.462], [7.6, 9.457, 23.46], [9.35, 0.107, 23.891], [8.782, 6.132, 16.359], [2.35, 7.096, 20.29], [5.805, 7.04, 20.263], [7.514, 8.468, 19.816], [7.479, 7.135, 18.311], [7.6, 0.428, 22.072], [9.394, 6.125, 18.308], [2.294, 5.833, 18.686], [9.348, 8.166, 23.829], [0.475, 8.723, 19.674], [7.396, 1.713, 18.012], [7.601, 4.211, 23.459], [4.079, 9.766, 18.11], [9.348, 5.36, 23.888], [2.459, 4.317, 20.028], [0.6, 4.209, 23.466], [2.316, 9.59, 19.873], [5.848, 2.92, 23.831], [6.963, 9.531, 17.527], [0.6, 0.426, 22.071], [0.601, 5.675, 22.073], [2.348, 2.92, 23.836], [9.351, 6.794, 22.36], [4.09, 8.205, 21.877], [9.416, 2.209, 20.133], [4.098, 5.679, 22.072], [4.208, 1.786, 18.185], [0.554, 10.255, 18.238], [6.831, 3.305, 12.87], [8.84, 0.517, 13.492], [10.349, 3.075, 14.061], [0.647, 7.276, 18.278], [8.652, 3.6, 14.069], [1.962, 5.134, 16.774], [5.104, 0.287, 12.963], [2.184, 0.547, 16.223], [4.158, 6.662, 14.659], [5.894, 4.214, 19.926], [4.304, 8.742, 12.843], [10.132, 6.857, 12.594], [1.368, 2.591, 17.86], [9.097, 0.063, 17.196], [0.009, 3.578, 15.818], [9.208, 1.028, 15.086], [5.979, 3.812, 14.753], [2.881, 7.828, 11.388], [4.281, 4.863, 15.736], [7.779, 4.213, 16.061], [2.688, 3.063, 15.625]]}, "structure_after_r2SCAN": {"cell_angstrom": [10.5, 10.5, 29.0], "elements": "O O O O Si O O Si Si Si O O Si O O O O Si Si O O O O O Si Si O Si O O O O O Si Si Si O Si Si Si Si O O O O O O Si O O O O O O O O O O Si Si Si O O Si O O Si O O O Si O O O Hf O O Hf O O O Hf O O Hf O Hf Hf O O O O Hf Hf Hf O O O Hf Hf O O O O O O O Hf Hf Hf Hf O O Hf Hf O O O O Hf O O Hf Hf O Hf O Hf O O O Hf O O O O O O Hf O O O O O Ho Ge Ge O O O Ho O O O O O O Ho O O O Ho Ho Ho O", "tags": "010010111110011101101110100110101000000001110010011010100001000001101110212112121222212221121112211222222211111112221111121121121212121222221211111111111111111111111", "positions_angstrom": [[6.782, 2.084, 7.347], [9.201, 8.364, 10.518], [2.41, 1.189, 8.144], [6.141, 0.869, 5.107], [2.722, 2.251, 14.754], [6.708, 7.78, 6.376], [5.199, 7.312, 12.119], [10.237, 2.008, 10.862], [10.144, 4.985, 9.63], [10.068, 8.603, 11.905], [2.288, 6.562, 12.34], [4.824, 8.987, 5.228], [7.979, 6.825, 6.794], [5.319, 2.283, 11.814], [4.568, 6.082, 9.889], [0.555, 4.537, 12.74], [10.348, 5.186, 8.029], [2.292, 0.602, 9.629], [8.347, 7.273, 9.71], [9.706, 1.882, 7.75], [1.201, 1.396, 10.484], [8.718, 10.01, 15.333], [8.754, 5.729, 9.987], [5.014, 4.557, 7.544], [4.769, 2.091, 10.334], [10.426, 5.354, 6.414], [1.465, 5.712, 5.962], [0.814, 5.973, 12.126], [2.155, 9.462, 9.226], [2.702, 5.34, 8.239], [0.773, 5.791, 10.46], [10.083, 3.88, 5.857], [10.077, 3.449, 10.138], [9.359, 0.531, 8.584], [7.016, 2.098, 5.734], [4.957, 0.007, 5.835], [5.346, 5.989, 5.286], [6.513, 0.741, 8.204], [1.21, 9.049, 7.867], [5.143, 7.518, 5.895], [9.977, 2.309, 6.203], [6.783, 7.355, 10.115], [1.051, 9.097, 11.58], [4.292, 5.476, 17.753], [9.336, 6.486, 5.918], [7.905, 10.429, 8.222], [3.673, 0.839, 10.424], [2.366, 6.455, 7.112], [0.948, 1.643, 5.868], [9.253, 9.713, 12.756], [5.998, 1.316, 9.597], [7.331, 5.355, 6.983], [9.783, 1.999, 12.423], [8.602, 1.874, 5.394], [4.144, 3.437, 9.649], [1.222, 7.476, 7.658], [6.362, 3.542, 5.334], [3.753, 7.246, 6.758], [2.174, 0.802, 6.548], [5.825, 6.351, 10.968], [5.979, 4.816, 6.264], [10.334, 9.829, 8.143], [5.356, 10.391, 7.433], [4.13, 4.898, 8.86], [1.809, 9.721, 6.52], [1.505, 2.364, 13.726], [4.918, 8.105, 13.557], [3.577, 0.885, 5.728], [9.26, 0.939, 10.126], [6.413, 5.022, 11.528], [1.513, 4.412, 16.217], [8.545, 7.534, 8.113], [7.752, 6.691, 21.707], [6.331, 6.746, 16.237], [2.5, 7.81, 22.003], [8.323, 5.296, 17.926], [4.164, 7.944, 17.989], [9.502, 2.559, 22.004], [6.186, 8.924, 14.256], [7.75, 9.217, 21.514], [9.431, 8.029, 19.822], [4.25, 5.227, 23.103], [4.242, 3.97, 21.52], [6.0, 9.183, 23.466], [2.5, 2.562, 22.005], [7.325, 1.241, 13.494], [6.002, 7.809, 21.998], [4.249, 10.476, 23.101], [2.503, 6.376, 23.533], [0.403, 5.768, 18.656], [4.202, 1.913, 14.253], [0.747, 9.217, 21.517], [7.421, 8.617, 15.938], [2.56, 1.457, 17.939], [4.307, 4.097, 19.343], [6.003, 6.375, 23.527], [0.748, 3.968, 21.522], [5.959, 10.586, 19.715], [5.888, 1.368, 18.17], [6.001, 2.559, 22.003], [9.501, 3.932, 23.475], [2.498, 9.184, 23.473], [6.0, 1.123, 23.53], [2.501, 1.125, 23.531], [4.25, 1.444, 21.711], [7.75, 3.967, 21.519], [6.024, 2.714, 19.831], [5.868, 6.767, 18.23], [7.744, 3.867, 19.263], [0.93, 4.046, 19.459], [4.142, 9.409, 19.409], [2.533, 2.742, 19.82], [9.217, 10.533, 19.194], [0.75, 10.472, 23.102], [7.751, 10.472, 23.1], [9.501, 1.122, 23.531], [8.953, 7.243, 15.979], [2.449, 8.078, 19.902], [5.934, 8.023, 19.885], [7.624, 9.423, 19.441], [7.637, 8.0, 17.989], [7.751, 1.442, 21.713], [9.56, 7.059, 17.978], [2.422, 6.774, 18.282], [9.5, 9.18, 23.469], [0.64, 9.64, 19.33], [7.63, 2.516, 17.73], [7.752, 5.225, 23.1], [4.249, 10.708, 17.8], [9.5, 6.374, 23.529], [2.64, 5.293, 19.644], [0.751, 5.224, 23.106], [2.456, 10.561, 19.546], [6.0, 3.935, 23.471], [7.127, 10.34, 17.324], [0.751, 1.441, 21.712], [0.753, 6.689, 21.713], [2.499, 3.934, 23.476], [9.503, 7.808, 22.0], [4.242, 9.219, 21.517], [9.58, 3.163, 19.789], [4.25, 6.693, 21.712], [4.366, 2.744, 17.846], [0.668, 11.166, 17.914], [6.865, 3.506, 12.973], [8.946, 0.608, 13.817], [10.4, 3.276, 13.834], [0.77, 8.238, 17.866], [8.723, 4.045, 13.846], [1.99, 5.924, 16.475], [5.293, 0.572, 13.183], [2.391, 1.305, 15.998], [4.134, 7.176, 14.541], [6.112, 5.195, 19.471], [4.031, 9.32, 12.884], [10.17, 7.095, 12.565], [1.466, 3.444, 17.559], [9.18, 1.009, 17.0], [0.088, 4.264, 15.482], [9.698, 1.784, 14.949], [6.249, 4.466, 14.773], [2.906, 8.215, 11.328], [4.484, 5.408, 15.529], [8.134, 5.156, 15.609], [2.802, 3.839, 15.348]]}, "notes_on_the_results": {"known_limit": "Where our DFT code holds a lanthanide's 4f shell in the core, it uses pslibrary's PAW files with an added f projector. That projector was set by agreement with VASP, so a repeat in VASP isn't wholly independent. "}, "run_times": ["melt and quench of 2 cells with the learned potential PET-MAD, 64 runs (165 atoms): 2,125 to 6,753 s each on 4 vCPUs (AMD EPYC, Intel Xeon).", "r²SCAN relaxation in our DFT code, 128 runs (165 atoms): 125 to 867 s each on 16 vCPUs (AMD EPYC, Intel Xeon).", "HSE06 single point in our DFT code, 4 runs (165 atoms): 452 to 1,089 s each on 16 vCPUs (AMD EPYC, Intel Xeon)."]}